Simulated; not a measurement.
{"formula": "SrMg2ZnSn", "space_group": "I4mm", "property": "plasma frequency and Fermi velocity", "method": {"name": "r²SCAN", "program": "The DFT code and BoltzTraP2 26.3.1", "known_error": "In our tests on 28 metals, its plasma frequencies missed the measured ones by 13% in the median and were mostly too high, most of all in the magnets Fe and FeSn, at 1.7 and 2.6 times the measured."}, "notes": ["BoltzTraP2 interpolated the bands from 387 irreducible k-points. The sums over the Fermi surface are at 300 K, without spin–orbit coupling. The plasma frequency is Drude's, unscreened. All electrons are taken to have one mean free path λ, which isn't calculated. Correlations that make electrons heavier are left out."], "values": {"plasma_frequency_eV": 4.29, "rms_fermi_velocity_1e5_m_per_s": 7.48, "resistivity_times_mean_free_path_1e-16_ohm_m2": 20.5, "lowest_plasma_frequency_eV": 4.27, "highest_plasma_frequency_eV": 4.34, "resistivity_times_mean_free_path_along_best_axis_1e-16_ohm_m2": 19.5, "resistivity_times_mean_free_path_along_worst_axis_1e-16_ohm_m2": 21.0}, "structure": {"cell": {"a": 4.591, "c": 12.258}, "sites": [["Sr", "2a", 0, 0, 0], ["Mg", "4b", 0, 0.5, 0.2484], ["Zn", "2a", 0, 0, 0.6136], ["Sn", "2a", 0, 0, 0.3965]], "relaxed_in": "r²SCAN", "starting_structure": "a calculated one from the Open Quantum Materials Database"}, "ground_state": {"method": "r²SCAN", "program": "dft", "energy_above_hull_meV_per_atom": 63, "magnetic_order": "none"}, "notes_on_the_results": {"notes": ["The plasma frequency is 4.27 eV in the ab plane and 4.34 along c, with a root mean square of 4.29. On their own k-mesh, these sums have 0.33 states per eV and atom at the Fermi level.", "The resistivity times λ is 21.0 × 10⁻¹⁶ Ω m² in the ab plane and 19.5 along c, with a harmonic mean of 20.5."]}, "run_times": {"this_property": ["r²SCAN single point with band energies, 4 runs (5 atoms, 400 k-points): from 13 s (bands at 65 k-points) to 24 s (bands at 320 k-points) on 4 vCPUs (AMD EPYC), summing to 69 s.", "r²SCAN single point with band energies (5 atoms, 400 k-points, bands at 387 k-points): 9 s on 16 vCPUs (AMD EPYC).", "BoltzTraP2, band interpolation and Boltzmann transport, 3 runs (5 atoms, 4 bands): from 7 s (65 irreducible k-points) to 9 s (387 irreducible k-points) on 4 vCPUs (AMD EPYC), summing to 23 s.", "Together these used 8.5 vCPU-minutes."]}}